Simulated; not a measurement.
{"formula": "Li8Bi2Po", "space_group": "Immm", "property": "effective masses", "method": {"name": "r²SCAN without spin–orbit coupling or phonons, as the bare bands' conductivity masses, averaged over each edge's carriers at 300 K", "program": "The DFT code and BoltzTraP2 26.3.1", "known_error": "In our tests on two lead chalcogenides, of whose gaps spin–orbit coupling takes much, masses without it were about four times the measured ones or more."}, "notes": ["A carrier's mass is the harmonic mean over directions.", "The distance to the next band is the least at one k-point, among the states within 0.1 eV of the edge.", "Coordinates of k are in the reciprocal axes of the conventional cell.", "The remaining notes are on the crystal's structure and ground state.", "Nearly all the compounds of Po from which the hull is built are copies of like elements' compounds, so a missing competing phase is likelier than usual.", "The ground state's two gaps alone don't show whether spin–orbit coupling has inverted the bands.", "Without spin–orbit coupling, the gap in r²SCAN of a compound of Pb, Bi or Po can be far wider than the real one, as it is in PbTe and Bi₂Te₃.", "With spin–orbit coupling a gap in r²SCAN is usually too narrow, unless the bands are inverted, so it needn't be nearer the real one than the gap without."], "caution": "Some of these results are doubtful; see the notes after them.", "structure": {"cell": {"a": 4.756, "b": 6.671, "c": 14.35}, "sites": [["Li", "4g", 0, 0.2813, 0], ["Li", "4i", 0, 0, 0.1816], ["Li", "8l", 0, 0.2342, 0.3417], ["Bi", "4j", 0.5, 0, 0.3238], ["Po", "2b", 0, 0.5, 0.5]], "relaxed_in": "r²SCAN", "starting_structure": "a guess, made by putting other elements into another crystal's structure, with its cell estimated from like compounds, by learned potentials and a fit to DFT's volumes"}, "values": {"electron_mass_mₑ": 0.38, "electron_masses_by_direction_mₑ": {"along a": 0.29, "along c": 0.33, "along b": 0.77}, "electron_density_of_states_mass_mₑ": 0.45, "effective_density_of_conduction_states_at_300_K_per_cm3": 7.6e+18, "conduction_bottom_at": "zone-boundary point k = (0, 0, 1)", "distance_to_the_next_conduction_band_eV": 1.09, "hole_mass_mₑ": 0.4, "hole_masses_by_direction_mₑ": {"along a": 0.17, "along b": 0.63, "along c": 23}, "hole_density_of_states_mass_mₑ": 1.3, "effective_density_of_valence_states_at_300_K_per_cm3": 3.8e+19, "valence_top_at": "zone-boundary point k = (0, 0, 1)", "distance_to_the_next_valence_band_eV": 0.06}, "ground_state": {"method": "r²SCAN", "program": "dft", "energy_above_hull_meV_per_atom": 17, "magnetic_order": "none"}, "notes_on_the_results": {"notes": ["Spin–orbit coupling, which is left out, takes much of HSE06's gap, so the real masses may be far from these, and even several times lighter.", "Spin–orbit coupling may invert these bands, which would make these masses false.", "With spin–orbit coupling the valence top is at Γ, so the holes' masses may differ from these."]}, "run_times": {"this_property": ["r²SCAN single point with band energies, 2 runs (11 atoms, 48 k-points): 10 s (bands at 1 k-point) and 21 s (bands at 48 k-points) on 4 vCPUs (Intel Xeon).", "r²SCAN single point with band energies, 5 runs (11 atoms, 48 k-points): from 11 s (bands at 230 k-points) to 19 s (bands at 255 k-points) on 16 vCPUs (Intel Xeon), summing to 84 s.", "BoltzTraP2, band interpolation and Boltzmann transport (11 atoms, 4 bands, 762 irreducible k-points): 19 s on 4 vCPUs (AMD EPYC).", "Together these used 26 vCPU-minutes."]}}